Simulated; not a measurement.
{"formula": "Zr2Rh", "space_group": "I4/mmm", "property": "optical response and colour of a metal", "method": {"name": "r²SCAN", "program": "dft", "known_error": "In our tests on 21 metals, its reflectance near 633 nm missed the measured one by 4 percentage points in the median, but by 19 to 28 in copper, TiN and AuAl₂, and in an earlier test by 38 in VN."}, "notes": ["The spectrum is that of independent particles, without local fields or spin–orbit coupling. The free electrons' damping isn't calculated, but taken as 0.1 eV. The transitions between bands are smeared by 0.1 eV, and their lifetimes, which would smooth peaks and dips, are left out.", "A reflectance is a flat surface's at normal incidence, and the colour is that of its mirror reflection in daylight. They and ε are means over polarisations. The film is free-standing and has that mean ε, and the sunlight is AM1.5G. The sphere is far smaller than the wavelength, and a value for a range is a mean over photon energy.", "The lowest plasmon is taken as the first energy at which ε₁ rises through zero with an ε₂ under 2, or under 5 if that zero is sharp. The strongest peak of energy loss can lie far higher. Over 8 eV ε₁ often grazes zero, so the plasmon can be many eV wide, and another zero could have counted. Its energy hasn't been tested against measurement."], "structure": {"cell": {"a": 3.302, "c": 10.598}, "sites": [["Zr", "4e", 0, 0, 0.3457], ["Rh", "2a", 0, 0, 0]], "relaxed_in": "r²SCAN", "starting_structure": "a calculated one from the Alexandria database"}, "values": {"unscreened_plasma_energy_of_free_electrons_eV": 4.11, "least_unscreened_plasma_energy_over_polarisations_eV": 3.6, "polarisation_of_plasmon_and_onset": "across c", "lowest_plasmon_eV": 11.84, "interband_onset_eV": null, "reflectance_percent": {"450 nm": 56, "550 nm": 59, "633 nm": 60, "650 nm": 59}, "permittivity_at_633_nm": {"ε1": 0.09, "ε2": 29}, "interband_ε2": {"0.5 eV": 78, "0.75 eV": 58, "1 eV": 30, "1.25 eV": 27, "1.5 eV": 30, "2 eV": 29, "3 eV": 16, "5 eV": 11}, "colour_CIELAB": {"L*": 81, "a*": 0, "b*": 3, "C*": 3}, "sunlight_absorbed_by_an_opaque_piece_percent": 39, "daylight_through_a_10_nm_film_percent": 17, "width_of_hyperbolic_range_eV": 0.0, "absorption_of_a_small_sphere_in_water_um2_per_um3": {"400 to 700 nm": 13, "700 to 1350 nm": 4.5}, "mean_interband_ε2_from_800_to_2500_nm": 42}, "ground_state": {"method": "r²SCAN", "program": "dft", "energy_above_hull_meV_per_atom": 0, "magnetic_order": "none"}, "notes_on_the_results": {"notes": ["The free electrons' plasma energy is 4.11 eV (4.3 across c and 3.6 along c). The plasmon is given for light polarised across c, where the crystal conducts best. That polarisation's ε₁ first rises through zero at 1.22 eV, but with an ε₂ of 27 that is too damped to count as a plasmon. The lowest zero that is sharp, or has little loss, is the plasmon at 11.84 eV.", "Up to 8 eV, the mean ε₂ of the transitions between bands has a local peak of 16 at 4.2 eV. For light polarised across c, the ε₂ of the transitions between bands is already over 1 at 0.3 eV, the lowest energy that is looked at, so no onset is given. A clear window, in which it stays under 1 just above the plasmon, is looked for only where the plasmon lies under 5 eV.", "At 633 nm, by axis, ε is −0.38 + 27i across c and 1.0 + 34i along c. Depending on the polarisation, it reflects 59% across c and 62% along c, a contrast of 3 points.", "The absorption of a small sphere of it in water has no strong, clear peak between 0.5 and 5 eV, but rises to 48 μm² per μm³ by 5 eV. The sphere's plasmon needs ε₁ near −3.5 and a small ε₂.", "From 3.17 eV to 3.91 eV, ε₁ is negative for one polarisation and positive for another, and that is the widest of several such stretches. But to count as hyperbolic it has to be larger in size than ε₂ in both, and no such range is 0.05 eV wide. Within that stretch it comes nearest at 3.68 eV, where ε is −2.6 + 12i across c and 2.6 + 12i along c."]}, "run_times": {"this_property": ["r²SCAN single point with independent-particle optics (3 atoms, 972 k-points, 486-point k-mesh for the optics, 55 bands, k·p interpolation between the k-points): 21 s on 4 vCPUs (AMD EPYC)."]}}